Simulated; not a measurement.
{"formula": "CaGe2", "space_group": "R-3m", "property": "electric field gradients and quadrupole couplings", "method": {"name": "r²SCAN", "program": "dft", "known_error": "In our tests on 74 crystals, 83 quadrupole couplings of various elements lay typically 10% from the measured ones, and within 25% four times in five, though small ones can be far off."}, "notes": ["The gradients are for atoms at rest. Vzz is the tensor's principal value of largest size. A coupling is the size of eQVzz/h, for the isotope's tabulated quadrupole moment Q (Stone, IAEA, INDC(NDS)-0833, 2021)."], "caution": "Some of these results are doubtful; see the notes after them.", "structure": {"cell": {"a": 3.974, "c": 15.719}, "sites": [["Ca", "3a", 0, 0, 0], ["Ge", "6c", 0, 0, 0.2015]], "relaxed_in": "r²SCAN", "starting_structure": "a calculated one from the Materials Project"}, "values": {"sites": {"Ca": {"Vzz_1e21_V_per_m2": -1.49, "asymmetry": 0.0, "Vzz_axis": "along c (towards a neighbouring Ge)", "isotope": "43Ca", "quadrupole_coupling_size_MHz": 1.47, "highest_NQR_line_MHz": 0.316}, "Ge": {"Vzz_1e21_V_per_m2": -8.3, "asymmetry": 0.0, "isotope": "73Ge", "quadrupole_coupling_size_MHz": 39.3, "highest_NQR_line_MHz": 6.56}}}, "ground_state": {"method": "r²SCAN", "program": "dft", "energy_above_hull_meV_per_atom": 0, "magnetic_order": "none"}, "notes_on_the_results": {"notes": ["At Ge, a coarser mesh of k-points may change the gradient by up to a quarter, or by 0.04 × 10²¹ V/m² where it is small."]}, "run_times": {"this_property": ["r²SCAN single point with electric field gradients (3 atoms, 15,680 k-points): 19 s on 16 vCPUs (Intel Xeon).", "r²SCAN single point with electric field gradients (3 atoms, 6,615 k-points): 12 s on 4 vCPUs (AMD EPYC).", "Together these used 5.9 vCPU-minutes."]}}